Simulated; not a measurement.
{"formula": "Fe(BF4)3", "space_group": "P6_3/m", "property": "band gap", "method": {"name": "HSE06, without phonons or spin–orbit coupling", "program": "dft", "known_error": "In our tests on 44 magnetic insulators of 3d metals, HSE06 missed the measured gap, mostly an edge of absorption, by 0.7 eV on average, and was usually too wide."}, "notes": ["Whether the gap is direct is judged in the zone of the magnetic cell, which is twice as large as the crystal's primitive cell and folds its bands.", "Excitations within a partly filled d shell can absorb light far below this gap.", "The remaining notes are on the crystal's structure and ground state.", "r²SCAN+U+rVV10 can choose the wrong magnetic order, or give one to a crystal that really has none."], "caution": "The crystal's structure or ground state is in some doubt; see the notes after the results.", "structure": {"cell": {"a": 9.124, "c": 4.926}, "sites": [["Fe", "2c", "1/3", "2/3", 0.25], ["B", "6h", 0.4032, 0.1061, 0.25], ["F", "6h", 0.2373, 0.0422, 0.25], ["F", "6h", 0.4631, -0.0039, 0.25], ["F", "12i", 0.2209, 0.7431, 0.5147]], "relaxed_in": "r²SCAN+U+rVV10 (U = 2.5 eV on Fe)", "starting_structure": "a calculated one from the Alexandria database"}, "values": {"band_gap_eV": 4.32, "gap_type": "direct", "least_direct_gap_eV": 4.32, "sizes_of_the_largest_moments_within_atomic_spheres_μB": {"Fe": 4.21}}, "ground_state": {"method": "r²SCAN+U+rVV10", "program": "dft", "energy_above_hull_meV_per_atom": 51, "band_gap_eV": 2.85, "magnetic_order": "antiferromagnetic"}, "notes_on_the_results": {"notes": ["The remaining notes are on the crystal's structure and ground state.", "The crystal's relaxation moved far from the starting structure."]}, "run_times": {"this_property": ["HSE06 single point (64 atoms, 2×2×2 k-mesh, spin-polarised): 40 s on 16 vCPUs (AMD EPYC)."]}}